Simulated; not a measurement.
{"formula": "Gd9Bi5O5", "space_group": "P4/n", "property": "magnetic moments under pressure", "method": {"name": "r²SCAN, from cells of slightly less and more volume with the shape and atoms relaxed, at 0 K", "program": "dft", "known_error": "In our tests of r²SCAN on three strongly magnetic metals, the net moment's fall with pressure was within 12% of the measured one in two of them, but three times too small in YFe₂, and in 29 crystals whose d ln m/d ln V was 1 or more, another meta-GGA found no magnetic order in half, and typically differed by a factor of two in the rest."}, "notes": ["The values leave out spin–orbit coupling.", "The remaining notes are on the crystal's structure and ground state.", "r²SCAN can choose the wrong magnetic order in a metal."], "caution": "The crystal's structure or ground state is in some doubt; see the notes after the results.", "structure": {"origin_choice": 2, "cell": {"a": 10.086, "c": 9.049}, "sites": [["Gd", "2c", 0.25, 0.25, 0.1768], ["Gd", "8g", 0.0239, 0.1673, 0.5022], ["Gd", "8g", 0.0445, 0.6449, 0.1617], ["Bi", "2c", 0.25, 0.25, 0.8172], ["Bi", "8g", 0.0549, 0.6545, 0.8013], ["O", "2c", 0.25, 0.25, 0.4349], ["O", "8g", 0.0237, 0.6294, 0.414]], "relaxed_in": "r²SCAN", "starting_structure": "a guess, made by putting other elements into another crystal's structure, and relaxing or resizing it with learned potentials"}, "values": {"log_moment_slope_with_log_volume": 0.01, "hydrostatic_bulk_modulus_GPa": 74.9}, "ground_state": {"method": "r²SCAN", "program": "dft", "energy_above_hull_meV_per_atom": 0, "magnetic_order": "antiferromagnetic", "kind_of_order_is_decided_in_this_method": false}, "notes_on_the_results": {"notes": ["With 2% less and more volume (steps of 0.02 in ln V), and the shape and atoms relaxed, in the same magnetic order, the pressure changes by +1.57 and −1.43 GPa, which is a bulk modulus of 74.9 GPa. Each 1% of volume changes a by 0.31% and c by 0.37%.", "The integral of the spin density's size, which is 3.42 μB per atom, changes by −0.03% when squeezed and by +0.02% when stretched, so d ln m/d ln V is 0.01.", "The remaining notes are on the crystal's structure and ground state.", "The magnetic order is undecided, since the lowest states are too close to rank with confidence."]}, "run_times": {"this_property": ["r²SCAN relaxation in a fixed cell, 7 runs (38 atoms, 96 k-points, spin-polarised): from 9.1 min to 28 min (both of those: 3 steps) on 16 vCPUs, summing to 2.3 h."]}}